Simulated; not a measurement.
{"formula": "AgC4N3", "space_group": "Ima2", "property": "band gap under pressure", "method": {"name": "r²SCAN+rVV10, from cells of slightly less and more volume with the shape and atoms relaxed, at 0 K", "program": "dft", "known_error": "In our tests of r²SCAN on nine mostly stiff crystals without moments, the gap's dE/d ln V was on average 1.0 eV from the measured one and its dE/dP 7 meV per GPa, though a soft crystal's error per GPa can be many times that."}, "notes": ["Its molecules, chains or layers are only weakly bound to one another, so the modulus, and any slope per GPa, is rough.", "The remaining notes are on the crystal's structure and ground state.", "The gap in r²SCAN+rVV10 is typically 20 to 30% too narrow, by our tests."], "values": {"gap_slope_with_pressure_meV_per_GPa": -63.4, "gap_slope_with_log_volume_eV": 1.35, "least_direct_gap_slope_with_log_volume_eV": 1.38, "hydrostatic_bulk_modulus_GPa": 21.3}, "structure": {"cell": {"a": 7.871, "b": 9.46, "c": 6.376}, "sites": [["Ag", "4b", 0.25, 0.1395, 0], ["C", "4b", 0.25, 0.5525, 0.0733], ["C", "4b", 0.25, 0.6247, 0.8824], ["C", "8c", 0.0955, 0.6599, 0.7889], ["N", "4b", 0.25, 0.0054, 0.7336], ["N", "8c", 0.0355, 0.1893, 0.2169]], "relaxed_in": "r²SCAN+rVV10", "starting_structure": "a measured one from the Crystallography Open Database"}, "ground_state": {"method": "r²SCAN+rVV10", "program": "dft", "energy_above_hull_meV_per_atom": 525, "band_gap_eV": 3.68, "magnetic_order": "none"}, "notes_on_the_results": {"notes": ["With 2% less and more volume (steps of 0.02 in ln V), and the shape and atoms relaxed, the pressure changes by +0.46 and −0.39 GPa, which is a bulk modulus of 21.3 GPa. Each 1% of volume changes a by 0.05%, b by 1.05% and c by −0.09%.", "The r²SCAN+rVV10 gap changes by −27 meV when squeezed and by +27 meV when stretched, so dE/d ln V is 1.35 eV and dE/dP is −63.4 meV per GPa.", "The least direct gap changes by −27 meV when squeezed and by +29 meV when stretched, so its dE/d ln V is 1.38 eV and its dE/dP is −65.0 meV per GPa."]}, "run_times": {"this_property": ["r²SCAN+rVV10 relaxation in a fixed cell, 6 runs (16 atoms, 160 k-points): from 14 s (1 step) to 42 s (7 steps) on 16 vCPUs (Intel Xeon), summing to 2.6 min.", "r²SCAN+rVV10 single point with band energies, 3 runs (16 atoms, 45 k-points): from 9 s (bands at 39 k-points) to 17 s (bands at 49 k-points) on 16 vCPUs (Intel Xeon), summing to 38 s.", "Together these used 53 vCPU-minutes."]}}